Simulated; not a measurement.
{"formula": "CsLu7Se11", "space_group": "Cmce", "property": "relaxed structure and ground state", "method": {"name": "BEEF-vdW", "program": "VASP 6.6.1", "in_general": "The crystal is relaxed with density functional theory in VASP, a plane-wave PAW code, using BEEF-vdW, a nonlocal van der Waals functional that was trained on molecules, solids and surfaces, with spin. DFT starts from a learned potential's guess (PET-MAD or PET-OMat) where that lies near the starting structure, and from the starting structure too where the guess goes far. A few collinear magnetic orders are tried wherever a moment survives, and the relaxation keeps the starting symmetry unless such an order lowers it. All this is at 0 K, for perfectly ordered crystals, without zero-point energy, spin–orbit coupling or a Hubbard U. VASP gives the energies, forces and stresses, and our own optimiser moves the atoms and the cell, with the stress corrected for the finite cutoff."}, "values": {"volume_Å3_per_atom": 29.7, "density_g_per_cm3": 6.55, "formation_energy_eV_per_atom": -1.805, "band_gap_eV": 1.74, "least_direct_gap_eV": 1.82, "magnetic_order": "none"}, "structure": {"cell": {"a": 16.189, "b": 14.077, "c": 19.809}, "sites": [["Cs", "8f", 0, 0.0851, 0.0957], ["Lu", "8c", 0.25, 0.25, 0], ["Lu", "8d", 0.3755, 0, 0], ["Lu", "8f", 0, 0.0944, 0.6757], ["Lu", "16g", 0.1269, 0.1747, 0.3279], ["Lu", "16g", 0.2471, 0.082, 0.8405], ["Se", "8e", 0.25, 0.2602, 0.25], ["Se", "8f", 0, 0.0747, 0.4101], ["Se", "8f", 0, 0.2386, 0.2473], ["Se", "16g", 0.1248, 0.1628, 0.5818], ["Se", "16g", 0.1286, 0.1709, 0.9167], ["Se", "16g", 0.1291, 0.002, 0.7462], ["Se", "16g", 0.2448, 0.0856, 0.4172]], "relaxed_in": "BEEF-vdW", "starting_structure": "a measured one from the Crystallography Open Database", "before_relaxation": {"space_group": "Cmce", "cell": {"a": 15.849, "b": 13.858, "c": 19.509}, "sites": [["Cs", "8f", 0, 0.0869, 0.0931], ["Lu", "8c", 0.25, 0.25, 0], ["Lu", "8d", 0.3752, 0, 0], ["Lu", "8f", 0, 0.0953, 0.6754], ["Lu", "16g", 0.1266, 0.1742, 0.3281], ["Lu", "16g", 0.2456, 0.0816, 0.8405], ["Se", "8e", 0.25, 0.2606, 0.25], ["Se", "8f", 0, 0.0756, 0.4104], ["Se", "8f", 0, 0.237, 0.2459], ["Se", "16g", 0.1244, 0.1634, 0.5818], ["Se", "16g", 0.1264, 0.1703, 0.9175], ["Se", "16g", 0.1288, 0.0015, 0.7468], ["Se", "16g", 0.2468, 0.0861, 0.417]]}}, "measured": ["Measured at an unlisted temperature: a = 15.849 Å, b = 13.858 Å and c = 19.509 Å (Lin et al., Inorganic Chemistry, 2012; COD 4328907). The relaxed volume is 5.4% larger. In the measured cell, the relaxed fractional coordinates put every atom within 0.06 Å of its measured place."], "notes_on_the_results": {"notes": ["Relaxed CsLu₇Se₁₁: space group Cmce, 76 atoms in the primitive cell, 29.70 Å³ per atom, 6.55 g/cm³", "Neighbours: Cs has 11 Se at 3.70 to 4.29 Å. Lu1, Lu2, Lu3 and Lu4 have 6 Se at 2.74 to 2.98 Å [LuSe₆ octahedron, angles 83 to 98°]. Lu5 has 6 Se at 2.74 to 2.90 Å and 1 Lu at 3.59 Å [LuSe₆ octahedron, angles 85 to 97°]. Se1 has 4 Lu (2 at 2.79 and 2 at 2.86 Å). Se2 has 5 Lu (2 at 2.89, 1 at 2.92 and 2 at 2.98 Å). Se3 has 3 Lu (1 at 2.74 and 2 at 2.75 Å) and 1 Cs at 3.70 Å. Se4 and Se6 have 4 Lu at 2.81 to 2.91 Å and 1 Cs at 3.96 to 4.09 Å. Se5 has 3 Lu (1 at 2.74 and 2 at 2.80 Å) and 2 Cs at 4.17 and 4.29 Å. Se7 has 4 Lu at 2.81 to 2.89 Å and 1 Cs at 4.14 Å.", "Formation energy: −1.805 eV per atom, from bcc Cs (space group Im-3m), hcp Lu (space group P6_3/mmc) and trigonal Se (space group P3_121).", "Magnetism: no moments survive from a start with parallel spins.", "Band gap (BEEF-vdW): 1.74 eV, indirect, from Γ to the zone-boundary point k = (1, 0, 0). The least direct gap is 1.82 eV, at the zone-boundary point k = (1, 0, 0). Here k is in the reciprocal axes of the conventional cell."]}, "run_times": {"this_calculation": ["The learned potential PET-MAD, first guess at the structure, which DFT may not use (76 atoms): 16 s on 4 vCPUs (AMD EPYC).", "VASP, BEEF-vdW single point, 2 runs (76 atoms): 27 min (4 k-points, spin-polarised, light settings) and 50 min (16 k-points) on 32 vCPUs.", "The learned potential PET-OMat, finite-difference Hessian to precondition DFT's relaxation (76 atoms): 16 s on 4 vCPUs (Intel Xeon).", "VASP, BEEF-vdW relaxation (76 atoms, 4 k-points, 4 steps): 2.1 h on 32 vCPUs (Intel Xeon).", "VASP, BEEF-vdW single point with band energies (76 atoms, 8 k-points, bands at 20 k-points): 2.8 h on 32 vCPUs (AMD EPYC).", "Together these used 200 vCPU-hours."]}}